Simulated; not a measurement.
{"formula": "Ti5TaIn4", "space_group": "P4/mmm", "property": "altermagnetism and spin splitting", "method": {"name": "r²SCAN", "program": "dft", "known_error": "Its classing of a given order agreed with a second analysis for all 137 antiferromagnets in our tests, so it is as sure as the calculated order and structure."}, "notes": ["The values leave out spin–orbit coupling.", "The remaining notes are on the crystal's structure and ground state.", "r²SCAN can give a metal moments that are too large, or that the real one lacks, and can choose the wrong order."], "caution": "The crystal's structure or ground state is in some doubt; see the notes after the results.", "structure": {"cell": {"a": 2.966, "c": 21.591}, "sites": [["Ti", "1a", 0, 0, 0], ["Ti", "2g", 0, 0, 0.2014], ["Ti", "2g", 0, 0, 0.4059], ["Ta", "1d", 0.5, 0.5, 0.5], ["In", "2h", 0.5, 0.5, 0.1005], ["In", "2h", 0.5, 0.5, 0.3019]], "relaxed_in": "r²SCAN", "starting_structure": "a calculated one from the Alexandria database"}, "values": {"is_altermagnet": false, "largest_spin_moment_within_a_sphere_μB": 0.89}, "ground_state": {"method": "r²SCAN", "program": "dft", "energy_above_hull_meV_per_atom": 43, "magnetic_order": "antiferromagnetic"}, "notes_on_the_results": {"notes": ["In the calculated order, spins are opposed in half of the Ti1–Ti1 pairs at 2.97 Å and in half of the Ti2–Ti2 pairs at 2.97 Å. An element's sites are numbered as they come in the structure. The real crystal's pattern can be another.", "It isn't an altermagnet, since a translation takes one spin's atoms to the other's, which makes the two spins' bands the same at every k-point. None of the orders that were searched is one.", "The remaining notes are on the crystal's structure and ground state.", "In its magnetic order, a distortion strains the crystal by up to 0.3%, which is averaged out in the structure that is given."]}}